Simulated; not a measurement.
{"material": "amorphous SiO₂/largely crystalline HfO₂ with an oxide layer of 75% Ta and 25% Pm", "family": "dipole layers between amorphous silica and largely crystalline hafnia", "design": {"dopant": "Pm", "codopant": "Ta", "share": 75}, "added_cations_1e14_per_cm2": {"Pm": 1.81, "Ta": 5.44}, "method": "Learned potentials made this structure. NEP89 quenched the two films, and PET-MAD relaxed them, and then, with every mass set to 25 u, melted the middle of the stack at 5000 K, held it at 3200 K for 4.5 ps, cooled it to 1400 K in 9 ps and then to 100 K, and relaxed it. r²SCAN in our DFT code at 500 eV (PAW, Γ point, dipole correction) then relaxed it for up to 12 steps, towards 0.12 eV/Å. Atoms tagged 0 stayed where the potentials put them, and those tagged 2 moved as one body. The undoped stacks' and crystalline oxides' values were calculated beforehand in our DFT code, with the same PAW files. A threshold shift is the vacuum step of a blank, which is the same stack with a layer of HfO₂, less this stack's. The learned potential is poor for open 4f shells, so it melted La in place of Pm, and only the DFT relaxation tells the two apart. There Pm is trivalent, with its 4f electrons held in the core, so their levels are left out of the gap.", "check_against_measurements": "This method missed its check: for six elements, differences between mean shifts were 0.32 V off, where 0.25 was allowed and predicting no change gives 0.44. That supports a large change's direction, and not its size. The other quantities are unchecked. No measured shift was compared for Pm.", "limits": "There is no silicon channel, gate metal or fixed charge, and the layer was put at the interface by hand. The potentials have no explicit long-range electrostatics. PET-MAD's energies favour large dipoles more than r²SCAN's do, so it probably exaggerates differences between layers. The slab's free faces can set its gap. The melt's height is fixed by an assumed volume for each oxide, which the added thickness mostly repeats.", "note": "This is one small glass. Its step scatters from glass to glass by 0.6 to 1.2 V, depending on the layer, so only the mean of many is a prediction. A state's shares are as our DFT code divides it among the atoms, and another division would give other shares.", "caution": "Some of these results are doubtful; see the notes after them.", "zero_of_the_shifts": "The blank only adds HfO₂ to HfO₂, which should shift nothing, yet its vacuum step lies 0.26 ± 0.05 V from that of the stack with no layer, for an unknown cause. So the zero of these shifts is unsure by about that much, and those from the blank were mostly more negative than the measured ones. This layer's mean shift is negative from the blank and positive from the stack with no layer, so the calculation doesn't show which way it moves a threshold.", "threshold_shift_of_all_cells_V": {"mean": -0.23, "standard_error": 0.068, "cells": 128, "mean_from_the_stack_with_no_layer": 0.035}, "r2SCAN": {"vacuum_step_hafnia_less_silica_eV": -1.838, "slab_gap_eV": 4.141, "highest_filled_state_shares": {"O": 0.95, "Si": 0.01, "Hf": 0.0, "Ta": 0.03, "Pm": 0.0}, "lowest_empty_state_shares": {"O": 0.35, "Si": 0.01, "Hf": 0.1, "Ta": 0.53, "Pm": 0.01}, "threshold_shift_V": 0.213, "largest_force_left_eV_per_angstrom": 0.078, "dopants": {"Pm": {"effective_coordination_number": 5.99, "oxygen_bond_angstrom": 2.405, "share_of_its_oxygens_on_Si": 0.27, "share_of_its_oxygens_on_Hf": 0.45}, "Ta": {"effective_coordination_number": 4.68, "oxygen_bond_angstrom": 1.922, "share_of_its_oxygens_on_Si": 0.26, "share_of_its_oxygens_on_Hf": 0.35}}, "Si_O_Si_bridges": 44, "oxygens_on_one_Si": 8, "O_O_bonds": 0}, "structure_from_the_learned_potentials": {"cell_angstrom": [10.5, 10.5, 30.0], "elements": "O Si O O O O O O O O O O O Si Si Si O O Si Si O O O O Si Si O Si Si O Si O Si O O O O Si O Si Si O O O Si O O O O O Si O O O O O O O Si O Si O Si O O Si Si Si Si O O O O Hf O O O Hf O O O Hf O O Hf O O Hf Hf O O Hf O O O O Hf O O O O Hf Hf O Hf O Hf Hf O Hf O O O Hf O O Hf O O Hf O O O Hf Hf O Hf O O O O Hf Hf O O Hf O O O O O Hf O O Ta O Ta O Ta O O O Ta O O O O O O Pm O Pm O O O O O Ta Ta O", "tags": "10011000111011110011001000001110011011000111110101101001111000011100110012112122211122112221111112212122222121121222112122112111221221122111222111111111111111111111111111", "positions_angstrom": [[5.477, 8.538, 13.459], [8.002, 7.991, 6.36], [7.133, 3.147, 7.731], [7.941, 6.591, 9.809], [1.302, 6.224, 11.257], [8.863, 3.274, 5.823], [6.727, 7.056, 5.973], [1.797, 2.548, 8.81], [9.646, 7.02, 12.533], [5.104, 5.698, 13.078], [3.17, 7.654, 10.185], [3.029, 1.208, 6.896], [7.92, 9.095, 12.839], [6.506, 9.839, 13.166], [0.501, 1.567, 12.152], [5.717, 6.92, 13.974], [7.755, 9.486, 5.698], [6.931, 1.698, 5.474], [4.983, 4.761, 11.738], [2.478, 9.966, 12.007], [6.109, 5.636, 8.106], [7.339, 0.576, 7.834], [0.182, 2.549, 10.874], [2.779, 5.827, 8.712], [5.842, 5.8, 6.519], [6.678, 1.872, 8.601], [9.803, 2.257, 8.279], [6.895, 0.259, 6.276], [4.231, 8.806, 9.828], [1.362, 7.228, 13.944], [0.628, 6.354, 12.752], [10.271, 7.116, 8.491], [10.006, 3.238, 6.96], [1.281, 9.075, 11.317], [5.332, 3.171, 11.945], [5.298, 10.439, 6.278], [6.006, 5.342, 10.654], [6.497, 1.996, 11.755], [10.113, 4.796, 7.406], [2.876, 5.554, 7.112], [8.895, 7.682, 9.15], [6.996, 2.041, 10.188], [7.578, 2.271, 12.938], [3.859, 9.767, 11.134], [8.593, 7.768, 13.499], [9.979, 0.295, 11.921], [8.03, 8.326, 7.945], [3.513, 5.022, 11.116], [1.516, 6.285, 6.527], [0.613, 10.305, 15.995], [10.463, 9.812, 10.714], [4.183, 9.732, 8.444], [6.088, 0.415, 12.012], [0.881, 2.665, 6.311], [4.234, 6.1, 6.388], [9.325, 8.803, 10.223], [5.032, 6.921, 15.424], [6.474, 0.158, 14.574], [2.64, 6.144, 10.312], [3.01, 3.944, 6.918], [10.464, 6.344, 7.067], [6.355, 4.455, 5.704], [4.367, 0.51, 7.481], [0.98, 4.992, 16.066], [0.431, 0.288, 9.488], [6.354, 6.419, 9.526], [2.219, 2.569, 7.23], [7.271, 3.165, 6.118], [0.422, 1.915, 9.399], [5.616, 7.892, 9.708], [9.401, 7.14, 6.061], [5.075, 1.674, 8.384], [7.564, 9.947, 20.308], [9.247, 10.074, 24.098], [2.913, 8.465, 16.1], [4.017, 9.968, 20.777], [5.746, 8.611, 22.705], [9.237, 5.784, 20.328], [2.247, 0.834, 22.518], [2.248, 3.359, 22.706], [7.497, 0.868, 24.474], [7.237, 8.375, 19.078], [3.95, 0.813, 16.141], [2.325, 9.669, 18.884], [7.496, 7.492, 22.994], [3.995, 6.118, 24.466], [5.582, 7.159, 18.949], [4.031, 3.24, 19.135], [2.247, 10.076, 24.099], [3.998, 8.926, 24.526], [9.245, 0.828, 22.515], [5.738, 0.624, 20.356], [7.517, 1.96, 20.741], [9.69, 9.953, 18.298], [0.494, 4.681, 20.619], [7.469, 7.188, 20.796], [7.507, 3.153, 18.987], [3.997, 0.868, 24.469], [2.247, 8.609, 22.707], [9.143, 7.341, 18.799], [5.748, 6.085, 22.513], [2.226, 5.81, 20.4], [3.997, 2.243, 22.999], [9.247, 3.354, 22.71], [5.747, 4.827, 24.095], [7.494, 3.678, 24.524], [3.995, 7.494, 22.996], [0.549, 3.261, 19.089], [7.496, 8.926, 24.521], [3.95, 8.506, 19.416], [4.029, 1.969, 20.856], [0.498, 3.675, 24.524], [7.559, 4.653, 20.618], [5.748, 10.077, 24.098], [9.248, 8.605, 22.706], [0.494, 6.116, 24.474], [9.322, 0.548, 20.397], [3.936, 7.205, 20.934], [9.25, 6.078, 22.514], [2.248, 0.621, 20.407], [2.241, 6.082, 22.516], [3.997, 3.677, 24.524], [7.457, 8.487, 17.05], [0.638, 8.495, 18.985], [0.496, 7.489, 23.0], [9.263, 4.363, 18.809], [5.805, 5.716, 20.408], [9.011, 3.475, 14.947], [0.497, 8.925, 24.526], [7.496, 6.119, 24.466], [5.854, 4.378, 18.844], [2.246, 4.826, 24.098], [7.496, 2.241, 23.0], [0.529, 7.23, 20.681], [3.994, 4.69, 20.584], [0.497, 2.24, 22.998], [5.747, 3.36, 22.704], [0.504, 1.987, 20.834], [0.532, 7.762, 16.945], [2.203, 4.535, 18.752], [5.749, 0.834, 22.517], [9.247, 4.826, 24.098], [0.495, 0.866, 24.47], [2.285, 2.002, 18.955], [1.42, 8.85, 15.114], [9.45, 8.193, 14.845], [7.679, 2.166, 14.898], [5.83, 2.832, 15.036], [9.698, 0.964, 16.934], [2.396, 9.663, 13.629], [7.864, 2.091, 16.995], [0.327, 2.463, 16.817], [4.048, 2.543, 15.62], [3.967, 3.665, 17.082], [2.514, 3.168, 14.761], [2.423, 7.15, 18.821], [5.674, 1.915, 18.865], [0.362, 2.15, 13.604], [8.892, 0.714, 15.236], [2.83, 5.955, 16.656], [2.037, 1.028, 11.886], [5.231, 9.34, 16.087], [8.589, 5.84, 16.433], [5.535, 9.658, 18.712], [7.35, 6.809, 13.932], [9.416, 1.842, 18.873], [0.473, 9.913, 20.564], [0.476, 3.664, 14.854], [9.082, 7.47, 16.657], [0.477, 4.864, 13.387]]}, "structure_after_r2SCAN": {"cell_angstrom": [10.5, 10.5, 30.0], "elements": "O Si O O O O O O O O O O O Si Si Si O O Si Si O O O O Si Si O Si Si O Si O Si O O O O Si O Si Si O O O Si O O O O O Si O O O O O O O Si O Si O Si O O Si Si Si Si O O O O Hf O O O Hf O O O Hf O O Hf O O Hf Hf O O Hf O O O O Hf O O O O Hf Hf O Hf O Hf Hf O Hf O O O Hf O O Hf O O Hf O O O Hf Hf O Hf O O O O Hf Hf O O Hf O O O O O Hf O O Ta O Ta O Ta O O O Ta O O O O O O Pm O Pm O O O O O Ta Ta O", "tags": "10011000111011110011001000001110011011000111110101101001111000011100110012112122211122112221111112212122222121121222112122112111221221122111222111111111111111111111111111", "positions_angstrom": [[5.502, 8.565, 13.391], [8.002, 7.991, 6.36], [7.133, 3.147, 7.731], [7.974, 6.563, 9.808], [1.313, 6.278, 11.103], [8.863, 3.274, 5.823], [6.727, 7.056, 5.973], [1.797, 2.548, 8.81], [9.66, 7.028, 12.31], [5.042, 5.711, 13.042], [3.385, 7.57, 10.248], [3.029, 1.208, 6.896], [7.879, 9.091, 12.536], [6.532, 9.858, 13.022], [0.604, 1.537, 12.088], [5.761, 6.931, 13.852], [7.755, 9.486, 5.698], [6.931, 1.698, 5.474], [4.962, 4.763, 11.707], [2.586, 9.982, 11.854], [6.109, 5.636, 8.106], [7.339, 0.576, 7.834], [0.18, 2.523, 10.856], [2.779, 5.827, 8.712], [5.842, 5.8, 6.519], [6.678, 1.872, 8.601], [9.803, 2.257, 8.279], [6.895, 0.259, 6.276], [4.334, 8.786, 9.785], [1.387, 7.307, 13.733], [0.642, 6.405, 12.575], [10.271, 7.116, 8.491], [10.006, 3.238, 6.96], [1.407, 9.074, 11.154], [5.362, 3.19, 11.92], [5.298, 10.439, 6.278], [5.963, 5.406, 10.647], [6.525, 2.034, 11.69], [10.113, 4.796, 7.406], [2.876, 5.554, 7.112], [8.895, 7.682, 9.15], [7.032, 2.075, 10.15], [7.72, 2.279, 12.743], [3.983, 9.776, 11.048], [8.582, 7.796, 13.222], [10.12, 0.228, 11.916], [8.03, 8.326, 7.945], [3.476, 4.945, 11.108], [1.516, 6.285, 6.527], [0.832, 10.354, 15.775], [10.537, 9.794, 10.646], [4.183, 9.732, 8.444], [6.045, 0.486, 11.957], [0.881, 2.665, 6.311], [4.234, 6.1, 6.388], [9.359, 8.816, 10.192], [5.181, 6.922, 15.343], [6.623, 0.134, 14.442], [2.699, 6.123, 10.29], [3.01, 3.944, 6.918], [10.464, 6.344, 7.067], [6.355, 4.455, 5.704], [4.367, 0.51, 7.481], [1.271, 5.048, 15.81], [0.443, 0.288, 9.424], [6.389, 6.432, 9.504], [2.219, 2.569, 7.23], [7.271, 3.165, 6.118], [0.424, 1.912, 9.377], [5.749, 7.95, 9.636], [9.401, 7.14, 6.061], [5.075, 1.674, 8.384], [7.718, 9.95, 19.925], [9.43, 10.057, 23.693], [3.134, 8.441, 15.903], [4.194, 9.959, 20.381], [5.929, 8.594, 22.3], [9.413, 5.772, 19.934], [2.429, 0.817, 22.113], [2.43, 3.342, 22.301], [7.68, 0.851, 24.069], [7.401, 8.377, 18.709], [4.114, 0.837, 15.803], [2.471, 9.662, 18.521], [7.678, 7.475, 22.589], [4.178, 6.102, 24.061], [5.744, 7.166, 18.575], [4.214, 3.238, 18.756], [2.43, 10.059, 23.694], [4.181, 8.91, 24.121], [9.428, 0.811, 22.11], [5.908, 0.62, 19.954], [7.698, 1.953, 20.348], [9.791, 9.934, 17.956], [0.678, 4.684, 20.226], [7.645, 7.181, 20.407], [7.682, 3.162, 18.609], [4.18, 0.851, 24.064], [2.43, 8.592, 22.302], [9.3, 7.33, 18.429], [5.93, 6.068, 22.108], [2.41, 5.804, 20.012], [4.179, 2.226, 22.594], [9.429, 3.337, 22.305], [5.93, 4.811, 23.69], [7.676, 3.661, 24.12], [4.178, 7.478, 22.591], [0.741, 3.268, 18.698], [7.678, 8.909, 24.116], [4.106, 8.509, 19.025], [4.203, 1.957, 20.456], [0.681, 3.658, 24.12], [7.738, 4.655, 20.236], [5.93, 10.06, 23.693], [9.431, 8.588, 22.302], [0.677, 6.099, 24.07], [9.485, 0.536, 20.009], [4.095, 7.203, 20.533], [9.433, 6.061, 22.109], [2.416, 0.621, 20.009], [2.424, 6.066, 22.111], [4.18, 3.661, 24.119], [7.561, 8.46, 16.698], [0.788, 8.495, 18.626], [0.679, 7.472, 22.595], [9.445, 4.365, 18.426], [5.984, 5.715, 20.014], [9.174, 3.541, 14.713], [0.68, 8.908, 24.121], [7.679, 6.102, 24.061], [6.035, 4.386, 18.459], [2.429, 4.81, 23.693], [7.678, 2.224, 22.595], [0.709, 7.224, 20.294], [4.182, 4.685, 20.205], [0.68, 2.223, 22.594], [5.929, 3.344, 22.299], [0.698, 1.98, 20.446], [0.663, 7.82, 16.578], [2.418, 4.534, 18.385], [5.932, 0.818, 22.112], [9.43, 4.809, 23.693], [0.677, 0.849, 24.065], [2.469, 1.997, 18.562], [1.634, 8.851, 14.935], [9.413, 8.287, 14.542], [7.864, 2.236, 14.68], [6.014, 2.884, 14.765], [9.918, 0.965, 16.612], [2.576, 9.672, 13.462], [8.033, 2.14, 16.729], [0.505, 2.529, 16.509], [4.216, 2.559, 15.257], [4.145, 3.696, 16.715], [2.701, 3.248, 14.413], [2.59, 7.137, 18.42], [5.848, 1.915, 18.476], [0.536, 2.116, 13.543], [9.052, 0.74, 14.967], [3.134, 5.95, 16.425], [2.135, 1.037, 11.737], [5.382, 9.366, 15.86], [8.765, 5.84, 16.022], [5.69, 9.663, 18.307], [7.37, 6.795, 13.648], [9.642, 1.838, 18.515], [0.634, 9.906, 20.187], [0.658, 3.728, 14.646], [9.204, 7.476, 16.299], [0.537, 4.909, 13.182]]}, "notes_on_the_results": {"known_limit": "Where our DFT code holds a lanthanide's 4f shell in the core, it uses pslibrary's PAW files with an added f projector. That projector was set by agreement with VASP, so a repeat in VASP isn't wholly independent. "}, "run_times": ["melt and quench of 2 cells with the learned potential PET-MAD, 64 runs (170 atoms): 2,063 to 6,745 s each on 4 vCPUs (AMD EPYC, Intel Xeon).", "r²SCAN relaxation in our DFT code, 128 runs (170 atoms): 132 to 729 s each on 16 vCPUs (AMD EPYC, Intel Xeon).", "HSE06 single point in our DFT code, 4 runs (170 atoms): 686 to 1,830 s each on 16 vCPUs (AMD EPYC, Intel Xeon)."]}